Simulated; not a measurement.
{"formula": "KAgZrF6", "space_group": "P312", "property": "spin–orbit splittings at the band edges", "method": {"name": "r²SCAN with spin–orbit coupling", "program": "dft", "known_error": "In our tests on 11 semiconductors with no atom heavier than tellurium, r²SCAN's split-off energies were typically 5% under the measured ones (in Carrier and Wei, arXiv:cond-mat/0403409), while its gaps are usually too narrow, and its spin splittings have had only one test against measurement (Sakano et al., arXiv:1205.3005)."}, "notes": ["The bands, and so the gap, were made self-consistent with spin–orbit coupling, with no atom moved.", "The remaining notes are on the crystal's structure and ground state.", "r²SCAN puts Cu's and Ag's filled d levels too high, so such a compound's gap is typically 1 to 2 eV too narrow, and can close."], "structure": {"cell": {"a": 6.058, "c": 5.215}, "sites": [["K", "1a", 0, 0, 0], ["Ag", "1d", "1/3", "2/3", 0.5], ["Zr", "1f", "2/3", "1/3", 0.5], ["F", "6l", 0.3923, 0.0544, 0.7163]], "relaxed_in": "r²SCAN", "starting_structure": "a calculated one from the Alexandria database"}, "values": {"r²SCAN_gap_without_the_coupling_eV": 3.87, "r²SCAN_gap_with_the_coupling_eV": 3.77, "valence_top_at": "A", "conduction_bottom_at": "Γ", "valence_spin_splitting_meV": 0, "valence_spin_splitting_coefficient_α_eV_Å": "under 0.05", "conduction_spin_splitting_meV": 0, "conduction_spin_splitting_coefficient_α_eV_Å": "under 0.05"}, "ground_state": {"method": "r²SCAN", "program": "dft", "energy_above_hull_meV_per_atom": 58, "magnetic_order": "none"}, "notes_on_the_results": {"notes": ["Without the coupling, neither edge is a threefold level that lies clear of the other bands, so no split-off energy is given.", "Spins at the valence edge: the band's two branches lie within 1 meV of each other. Near A they have no splitting that is linear in k, or one with a coefficient under 0.05 eV Å. The fit gives about 0.014, which is too small to be resolved here.", "Spins at the conduction edge: the band's two branches lie within 1 meV of each other. Near Γ they have no splitting that is linear in k, or one with a coefficient under 0.05 eV Å."]}, "run_times": {"this_property": ["r²SCAN+SOC single point with band energies (9 atoms, 80 k-points, with a search for the band edges over many further k-points): 21 s on 16 vCPUs (Intel Xeon)."]}}